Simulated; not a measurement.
{"material": "Y₀.₅Bi₀.₅InO₃/LaScO₃ on LaScO₃(001)", "family": "junctions of perovskite oxides", "design": {"substrate": "LaScO3", "face": "001", "first": "Y0.5Bi0.5InO3", "second": "LaScO3"}, "junction": "Y₀.₅Bi₀.₅InO₃/LaScO₃ on LaScO₃(001)", "structure": "perovskite", "substrate": "LaScO₃", "face": "(001)", "method": {"program": "dft", "version": "0.2.0 for most permittivities and relaxations of superlattices", "settings": "PAW at 520 eV. Each layer is relaxed in r²SCAN as a strained bulk crystal. Its band edges are those of a dielectric-dependent hybrid, which is PBE0 with its share of exact exchange set once to the inverse of the layer's electronic permittivity in r²SCAN. r²SCAN adds the shifts from a finer k-mesh and from spin–orbit coupling. The potentials at the atoms of an r²SCAN superlattice line up the two layers, whose middles are held while the interfaces relax, and the barriers are the mean of its two interfaces'."}, "check_against_measurements": {"summary": "The barrier for holes was compared with five measured junctions (Schafranek et al., 2011; Treske et al., 2015; Baniecki et al., 2017; Kim et al., 2019; Hoffmann et al., 2026), which are too few for a verdict. Two of the five are photoemission values that their authors think 0.3 and 0.4 eV too small, and two more junctions were left out since laboratories disagree. Its mean error was 0.58 eV in a value, more than the measured values' mean size of 0.34 eV, and 0.43 eV in a change between two junctions, which beats predicting no change (0.73 eV) only through one of the five. Two barriers calculated as 1.1 eV were measured as 0.16 and 0.30 eV, and one calculated as −0.54 eV as 0.15 eV. HSE06, which hadn't been chosen beforehand, did better on the same five, with 0.37 eV in a value and 0.16 eV in a change. The barrier for electrons did worse than predicting no change, with a mean error of 1.2 eV on six junctions, whose values were derived from valence offsets and gaps, or from tunnelling fits that their authors call underestimates (Kim et al., 2017 and 2019; Cho et al., 2021). Alloys and the gaps are unchecked.", "properties": {"barrier for holes": {"bar": "missed, with too few cases, an error in a change of 0.43 eV, against a bar of 0.35 and 0.73 for predicting no change, and an error in a value of 0.58 eV, against a bar of 0.17", "least_change_taken_as_resolved": "0.75 eV"}}, "failed": {"barrier for electrons": "an error in a change of 0.83 eV, against a bar of 0.13 and 0.27 for predicting no change"}}, "warnings": "An alloy is one small ordered cell, the interfaces are undoped, and the atoms don't vibrate. Whether a layer could be grown, or would relax its strain, separate or take another structure, is untested. Each bulk layer keeps a centre of inversion, so a ferroelectric is calculated unpolarised. The superlattice's free planes can polarise. In five junctions with a titanate, barring their moves in the plane changed the r²SCAN line-up by up to 0.05 eV. Relaxed in the DFT code's r²SCAN, eleven alloys' lattice constants lay from 0.1% below to 0.8% above the interpolated ones, so an alloy's strains can be out by that much. Two B cations in equal amounts are in rock-salt order, whose gap may be far from a random alloy's. The layers share an AO plane at one interface and a BO₂ plane at the other, and the barriers are the mean of the two. Those planes leave no charge even where the cations' valences differ, so any electron gas is left out.", "definitions": "The barrier for electrons is the second layer's conduction edge less the first's, and that for holes is the first's valence edge less the second's. Of the four methods, the last is the result, and the only one that the check against measurements speaks of. The substrate only sets the lattice in the plane. Strain is positive under tension, against a lattice that in an alloy is interpolated linearly between calculated ones.", "barriers_from_the_first_layer_into_the_second_eV": {"r²SCAN": {"electrons": 0.394, "holes": 0.465}, "HSE06": {"electrons": 0.845, "holes": 0.623}, "dielectric-dependent hybrid": {"electrons": 0.869, "holes": 0.684}, "that hybrid with spin–orbit coupling": {"electrons": 1.318, "holes": 0.668}}, "calculated_alignment": "straddling (type I)", "layers": [{"material": "Y₀.₅Bi₀.₅InO₃", "is_an_ordered_model_of_an_alloy": true, "strains_along_the_cell_vectors_in_the_plane_percent": [-0.02, -0.02], "principal_strains_in_the_plane_percent": [-0.02, -0.02], "strain_along_the_growth_percent": 0.11, "mean_bonds_A": {"In–O": 2.173}, "mean_B_O_B_angles_degrees": {"in the plane": 139.3, "across the plane": 135.3}, "electronic_permittivity_r2scan": 5.0, "share_of_exact_exchange": 0.2, "orbitals_of_the_edges_r2scan": {"valence": {"O 2s": 0.007, "O 2p": 0.817, "In 5p": 0.006, "Y 4d": 0.019, "Bi 6s": 0.138, "Bi 6p": 0.007}, "conduction": {"O 2s": 0.166, "O 2p": 0.166, "In 5s": 0.393, "In 5p": 0.027, "Y 5s": 0.069, "Y 4d": 0.016, "Bi 6s": 0.036, "Bi 6p": 0.124}}, "gap_eV": {"r²SCAN": 3.579, "HSE06": 4.307, "dielectric-dependent hybrid": 4.619, "that hybrid with spin–orbit coupling": 4.182}, "structure_before_relaxing_A": {"symbols": ["O", "O", "O", "O", "O", "O", "O", "O", "O", "O", "O", "O", "In", "In", "In", "In", "Y", "Bi", "Y", "Bi"], "cell": [[5.733, 0.0, 0.0], [0.0, 5.733, 0.0], [0.0, 0.0, 8.109849]], "positions": [[1.289925, 1.576575, -0.202749], [4.156425, 1.289925, 0.202749], [1.576575, 4.443075, -0.202749], [4.443075, 4.156425, 0.202749], [0.286646, 0.0, 2.027462], [2.579854, 2.8665, 2.027462], [1.289925, 1.576575, 4.257673], [4.156425, 1.289925, 3.852176], [1.576575, 4.443075, 4.257673], [4.443075, 4.156425, 3.852176], [-0.286646, 0.0, 6.082386], [3.153146, 2.8665, 6.082386], [0.0, 0.0, 0.0], [2.8665, 2.8665, 0.0], [0.0, 0.0, 4.054924], [2.8665, 2.8665, 4.054924], [2.8665, 0.0, 2.027462], [0.0, 2.8665, 2.027462], [2.8665, 0.0, 6.082386], [0.0, 2.8665, 6.082386]]}, "structure_after_relaxing_A": {"symbols": ["O", "O", "O", "O", "O", "O", "O", "O", "O", "O", "O", "O", "In", "In", "In", "In", "Y", "Bi", "Y", "Bi"], "cell": [[5.733, 0.0, 0.0], [0.0, 5.733, 0.0], [0.0, 0.0, 8.117756]], "positions": [[1.105874, 1.747764, 7.530162], [3.88174, 1.046296, 0.508103], [1.85126, 4.686704, 7.609653], [4.627126, 3.985236, 0.587594], [0.793275, 0.243098, 2.029439], [2.118356, 3.243271, 2.029439], [1.105874, 1.747764, 4.646473], [3.88174, 1.046296, 3.550775], [1.85126, 4.686704, 4.566981], [4.627126, 3.985236, 3.471284], [4.939725, -0.243098, 6.088317], [3.614644, 2.489729, 6.088317], [0.0, -0.0, -0.0], [2.8665, 2.8665, -0.0], [0.0, -0.0, 4.058878], [2.8665, 2.8665, 4.058878], [2.934448, -0.298871, 2.029439], [-0.076295, 2.638405, 2.029439], [2.798552, 0.298871, 6.088317], [0.076295, 3.094595, 6.088317]]}}, {"material": "LaScO₃", "is_an_ordered_model_of_an_alloy": false, "strains_along_the_cell_vectors_in_the_plane_percent": [0.0, 0.0], "principal_strains_in_the_plane_percent": [0.0, 0.0], "strain_along_the_growth_percent": -0.12, "mean_bonds_A": {"Sc–O": 2.104}, "mean_B_O_B_angles_degrees": {"in the plane": 149.3, "across the plane": 147.5}, "electronic_permittivity_r2scan": 4.64, "share_of_exact_exchange": 0.216, "orbitals_of_the_edges_r2scan": {"valence": {"O 2p": 0.96, "La 5p": 0.011, "La 5d": 0.019, "La 4f": 0.006}, "conduction": {"O 2p": 0.022, "Sc 3d": 0.63, "La 5d": 0.099, "La 4f": 0.249}}, "gap_eV": {"r²SCAN": 4.437, "HSE06": 5.776, "dielectric-dependent hybrid": 6.172, "that hybrid with spin–orbit coupling": 6.168}, "structure_before_relaxing_A": {"symbols": ["O", "O", "O", "O", "O", "O", "O", "O", "O", "O", "O", "O", "Sc", "Sc", "Sc", "Sc", "La", "La", "La", "La"], "cell": [[5.733, 0.0, 0.0], [0.0, 5.733, 0.0], [0.0, 0.0, 8.107]], "positions": [[1.289925, 1.576575, -0.202692], [4.156425, 1.289925, 0.202692], [1.576575, 4.443075, -0.202692], [4.443075, 4.156425, 0.202692], [0.286626, 0.0, 2.02675], [2.579874, 2.8665, 2.02675], [1.289925, 1.576575, 4.256192], [4.156425, 1.289925, 3.850808], [1.576575, 4.443075, 4.256192], [4.443075, 4.156425, 3.850808], [-0.286626, 0.0, 6.08025], [3.153126, 2.8665, 6.08025], [0.0, 0.0, 0.0], [2.8665, 2.8665, 0.0], [0.0, 0.0, 4.0535], [2.8665, 2.8665, 4.0535], [2.8665, 0.0, 2.02675], [0.0, 2.8665, 2.02675], [2.8665, 0.0, 6.08025], [0.0, 2.8665, 6.08025]]}, "structure_after_relaxing_A": {"symbols": ["O", "O", "O", "O", "O", "O", "O", "O", "O", "O", "O", "O", "Sc", "Sc", "Sc", "Sc", "La", "La", "La", "La"], "cell": [[5.733, 0.0, 0.0], [0.0, 5.733, 0.0], [0.0, 0.0, 8.097501]], "positions": [[1.182107, 1.69116, 7.6738], [4.048607, 1.17534, 0.423701], [1.684393, 4.55766, 7.6738], [4.550893, 4.04184, 0.423701], [0.56364, 0.175148, 2.024375], [2.30286, 3.041648, 2.024375], [1.182107, 1.69116, 4.472452], [4.048607, 1.17534, 3.625049], [1.684393, 4.55766, 4.472452], [4.550893, 4.04184, 3.625049], [5.16936, -0.175148, 6.073126], [3.43014, 2.691352, 6.073126], [0.0, 0.0, -0.0], [2.8665, 2.8665, -0.0], [0.0, 0.0, 4.048751], [2.8665, 2.8665, 4.048751], [2.921745, -0.229547, 2.024375], [-0.055245, 2.636953, 2.024375], [2.811255, 0.229547, 6.073126], [0.055245, 3.096047, 6.073126]]}}], "superlattice": {"thicknesses_A": {"LaScO₃": 22.3, "Y₀.₅Bi₀.₅InO₃": 26.4}, "atoms_held": [1, 3, 6, 8, 11, 14, 17, 20, 23, 26, 29, 31, 34, 36, 39, 42, 45, 48, 51, 53, 56, 59, 63, 66, 70, 73, 76, 79, 82, 85, 89, 92, 95, 98, 102, 105, 108, 111, 115, 118], "structure_before_relaxing_A": {"symbols": ["O", "O", "O", "O", "O", "O", "O", "O", "O", "O", "O", "O", "O", "O", "O", "O", "O", "O", "O", "O", "O", "O", "O", "O", "O", "O", "O", "O", "O", "O", "O", "O", "O", "Sc", "Sc", "Sc", "Sc", "Sc", "Sc", "Sc", "Sc", "Sc", "Sc", "Sc", "La", "La", "La", "La", "La", "La", "La", "La", "La", "La", "La", "O", "O", "O", "O", "O", "O", "O", "O", "O", "O", "O", "O", "O", "O", "O", "O", "O", "O", "O", "O", "O", "O", "O", "O", "O", "O", "O", "O", "O", "O", "O", "O", "O", "O", "O", "O", "O", "O", "O", "In", "In", "In", "In", "In", "In", "In", "In", "In", "In", "In", "In", "In", "Y", "Y", "Y", "Bi", "Bi", "Bi", "Y", "Y", "Y", "Y", "Bi", "Bi", "Bi"], "cell": [[5.733, 0.0, 0.0], [0.0, 5.733, 0.0], [0.0, 0.0, 48.650835]], "positions": [[1.182107, 1.69116, 48.227134], [1.182107, 1.69116, 7.6738], [1.182107, 1.69116, 15.771301], [4.048607, 1.17534, 8.521202], [4.048607, 1.17534, 16.618703], [1.684393, 4.55766, 48.227134], [1.684393, 4.55766, 7.6738], [1.684393, 4.55766, 15.771301], [4.550893, 4.04184, 8.521202], [4.550893, 4.04184, 16.618703], [0.56364, 0.175148, 2.024375], [0.56364, 0.175148, 10.121876], [0.56364, 0.175148, 18.219377], [2.30286, 3.041648, 2.024375], [2.30286, 3.041648, 10.121876], [2.30286, 3.041648, 18.219377], [1.182107, 1.69116, 4.472452], [1.182107, 1.69116, 12.569953], [1.182107, 1.69116, 20.667454], [4.048607, 1.17534, 3.625049], [4.048607, 1.17534, 11.72255], [4.048607, 1.17534, 19.820051], [1.684393, 4.55766, 4.472452], [1.684393, 4.55766, 12.569953], [1.684393, 4.55766, 20.667454], [4.550893, 4.04184, 3.625049], [4.550893, 4.04184, 11.72255], [4.550893, 4.04184, 19.820051], [5.16936, 5.557852, 6.073126], [5.16936, 5.557852, 14.170627], [3.43014, 2.691352, 6.073126], [3.43014, 2.691352, 14.170627], [3.43014, 2.691352, 22.268128], [-0.0, -0.0, -0.0], [-0.0, -0.0, 8.097501], [-0.0, -0.0, 16.195002], [2.8665, 2.8665, 8.097501], [2.8665, 2.8665, 16.195002], [-0.0, -0.0, 4.048751], [-0.0, -0.0, 12.146252], [-0.0, -0.0, 20.243753], [2.8665, 2.8665, 4.048751], [2.8665, 2.8665, 12.146252], [2.8665, 2.8665, 20.243753], [2.921745, 5.503453, 2.024375], [2.921745, 5.503453, 10.121876], [2.921745, 5.503453, 18.219377], [5.677755, 2.636953, 2.024375], [5.677755, 2.636953, 10.121876], [5.677755, 2.636953, 18.219377], [2.811255, 0.229547, 6.073126], [2.811255, 0.229547, 14.170627], [0.055245, 3.096047, 6.073126], [0.055245, 3.096047, 14.170627], [0.055245, 3.096047, 22.268128], [1.105874, 1.747764, 23.709973], [1.105874, 1.747764, 31.827729], [1.105874, 1.747764, 39.945485], [3.88174, 1.046296, 24.80567], [3.88174, 1.046296, 32.923426], [3.88174, 1.046296, 41.041182], [3.88174, 1.046296, 0.508103], [1.85126, 4.686704, 23.789464], [1.85126, 4.686704, 31.90722], [1.85126, 4.686704, 40.024976], [4.627126, 3.985236, 24.885161], [4.627126, 3.985236, 33.002917], [4.627126, 3.985236, 41.120673], [4.627126, 3.985236, 0.587594], [0.793275, 0.243098, 26.327006], [0.793275, 0.243098, 34.444762], [0.793275, 0.243098, 42.562518], [2.118356, 3.243271, 26.327006], [2.118356, 3.243271, 34.444762], [2.118356, 3.243271, 42.562518], [1.105874, 1.747764, 28.94404], [1.105874, 1.747764, 37.061796], [1.105874, 1.747764, 45.179552], [3.88174, 1.046296, 27.848342], [3.88174, 1.046296, 35.966098], [3.88174, 1.046296, 44.083854], [1.85126, 4.686704, 28.864548], [1.85126, 4.686704, 36.982304], [1.85126, 4.686704, 45.10006], [4.627126, 3.985236, 27.768851], [4.627126, 3.985236, 35.886607], [4.627126, 3.985236, 44.004363], [4.939725, 5.489902, 22.268128], [4.939725, 5.489902, 30.385884], [4.939725, 5.489902, 38.50364], [4.939725, 5.489902, 46.621396], [3.614644, 2.489729, 30.385884], [3.614644, 2.489729, 38.50364], [3.614644, 2.489729, 46.621396], [-0.0, -0.0, 24.297567], [-0.0, -0.0, 32.415323], [-0.0, -0.0, 40.533079], [2.8665, 2.8665, 24.297567], [2.8665, 2.8665, 32.415323], [2.8665, 2.8665, 40.533079], [2.8665, 2.8665, -0.0], [-0.0, -0.0, 28.356445], [-0.0, -0.0, 36.474201], [-0.0, -0.0, 44.591957], [2.8665, 2.8665, 28.356445], [2.8665, 2.8665, 36.474201], [2.8665, 2.8665, 44.591957], [2.934448, 5.434129, 26.327006], [2.934448, 5.434129, 34.444762], [2.934448, 5.434129, 42.562518], [5.656705, 2.638405, 26.327006], [5.656705, 2.638405, 34.444762], [5.656705, 2.638405, 42.562518], [2.798552, 0.298871, 22.268128], [2.798552, 0.298871, 30.385884], [2.798552, 0.298871, 38.50364], [2.798552, 0.298871, 46.621396], [0.076295, 3.094595, 30.385884], [0.076295, 3.094595, 38.50364], [0.076295, 3.094595, 46.621396]]}, "structure_after_relaxing_A": {"symbols": ["O", "O", "O", "O", "O", "O", "O", "O", "O", "O", "O", "O", "O", "O", "O", "O", "O", "O", "O", "O", "O", "O", "O", "O", "O", "O", "O", "O", "O", "O", "O", "O", "O", "Sc", "Sc", "Sc", "Sc", "Sc", "Sc", "Sc", "Sc", "Sc", "Sc", "Sc", "La", "La", "La", "La", "La", "La", "La", "La", "La", "La", "La", "O", "O", "O", "O", "O", "O", "O", "O", "O", "O", "O", "O", "O", "O", "O", "O", "O", "O", "O", "O", "O", "O", "O", "O", "O", "O", "O", "O", "O", "O", "O", "O", "O", "O", "O", "O", "O", "O", "O", "In", "In", "In", "In", "In", "In", "In", "In", "In", "In", "In", "In", "In", "Y", "Y", "Y", "Bi", "Bi", "Bi", "Y", "Y", "Y", "Y", "Bi", "Bi", "Bi"], "cell": [[5.733, 0.0, 0.0], [0.0, 5.733, 0.0], [0.0, 0.0, 48.650835]], "positions": [[1.129985, 1.730521, 48.121455], [1.182107, 1.69116, 7.6738], [1.178129, 1.692712, 15.783], [4.048607, 1.17534, 8.521202], [4.042815, 1.171276, 16.612557], [1.82722, 4.730913, 48.17187], [1.684393, 4.55766, 7.6738], [1.681185, 4.555124, 15.768142], [4.550893, 4.04184, 8.521202], [4.551923, 4.037182, 16.608288], [0.577544, 0.190117, 2.000096], [0.56364, 0.175148, 10.121876], [0.560595, 0.162028, 18.226531], [2.28951, 3.054879, 2.034936], [2.30286, 3.041648, 10.121876], [2.309916, 3.057267, 18.232309], [1.180517, 1.689626, 4.468758], [1.182107, 1.69116, 12.569953], [1.217371, 1.672762, 20.668539], [4.050003, 1.17408, 3.635781], [4.048607, 1.17534, 11.72255], [4.068134, 1.184295, 19.778608], [1.682654, 4.555049, 4.47615], [1.684393, 4.55766, 12.569953], [1.747827, 4.616687, 20.72865], [4.553938, 4.037787, 3.646928], [4.550893, 4.04184, 11.72255], [4.602343, 4.014216, 19.819981], [5.173334, 5.55888, 6.072387], [5.16936, 5.557852, 14.170627], [3.427071, 2.690404, 6.075155], [3.43014, 2.691352, 14.170627], [3.49451, 2.516924, 22.232288], [-0.01864, -0.013428, -0.055251], [0.0, 0.0, 8.097501], [-0.003146, -0.006093, 16.196706], [2.8665, 2.8665, 8.097501], [2.867333, 2.868961, 16.196905], [0.004243, -0.008187, 4.045155], [0.0, 0.0, 12.146252], [-0.013568, 0.012488, 20.259321], [2.86723, 2.86777, 4.056419], [2.8665, 2.8665, 12.146252], [2.893675, 2.874588, 20.252512], [2.922106, 5.506879, 2.018586], [2.921745, 5.503453, 10.121876], [2.91533, 5.511344, 18.229391], [5.674337, 2.608915, 2.062838], [5.677755, 2.636953, 10.121876], [5.683606, 2.62607, 18.19821], [2.815154, 0.227512, 6.073148], [2.811255, 0.229547, 14.170627], [0.053737, 3.09515, 6.076092], [0.055245, 3.096047, 14.170627], [0.06935, 3.139642, 22.207061], [1.186886, 1.660049, 23.674644], [1.105874, 1.747764, 31.827729], [1.109295, 1.744295, 39.9406], [3.916282, 1.034988, 24.850131], [3.88174, 1.046296, 32.923426], [3.888427, 1.050234, 41.046313], [4.068796, 1.15491, 0.459726], [1.795342, 4.622369, 23.705038], [1.85126, 4.686704, 31.90722], [1.856598, 4.690732, 40.029052], [4.698409, 3.911974, 24.768042], [4.627126, 3.985236, 33.002917], [4.634243, 3.977227, 41.105713], [4.650785, 4.040285, 0.470652], [0.792194, 0.236713, 26.336595], [0.793275, 0.243098, 34.444762], [0.792785, 0.244577, 42.566996], [2.123824, 3.248656, 26.30288], [2.118356, 3.243271, 34.444762], [2.1088, 3.244539, 42.556546], [1.099646, 1.746468, 28.946097], [1.105874, 1.747764, 37.061796], [1.11304, 1.734912, 45.210595], [3.851073, 1.03417, 27.888647], [3.88174, 1.046296, 35.966098], [3.873969, 1.046337, 44.084359], [1.830806, 4.675357, 28.867476], [1.85126, 4.686704, 36.982304], [1.843363, 4.680716, 45.112049], [4.586364, 4.015365, 27.700298], [4.627126, 3.985236, 35.886607], [4.604614, 4.000038, 43.979506], [4.966066, 5.507992, 22.245948], [4.936153, 5.485222, 30.384138], [4.939725, 5.489902, 38.50364], [4.960548, 5.5166, 46.625981], [3.612124, 2.49637, 30.383031], [3.614644, 2.489729, 38.50364], [3.611908, 2.498369, 46.593284], [0.012961, 0.009341, 24.297279], [0.0, 0.0, 32.415323], [0.003351, -0.000188, 40.534436], [2.863449, 2.842643, 24.27461], [2.8665, 2.8665, 32.415323], [2.8637, 2.865827, 40.531814], [2.899698, 2.905848, -0.036772], [-0.012571, 0.000279, 28.356242], [0.0, 0.0, 36.474201], [-0.004193, -0.004316, 44.595346], [2.859816, 2.869159, 28.34916], [2.8665, 2.8665, 36.474201], [2.853683, 2.867596, 44.58054], [2.928971, 5.44157, 26.349101], [2.934448, 5.434129, 34.444762], [2.935078, 5.433944, 42.560081], [5.659065, 2.642971, 26.299242], [5.656705, 2.638405, 34.444762], [5.643151, 2.638601, 42.561726], [2.753743, 0.309256, 22.226701], [2.796936, 0.301914, 30.373562], [2.798552, 0.298871, 38.50364], [2.800667, 0.305303, 46.602997], [0.081186, 3.091789, 30.392863], [0.076295, 3.094595, 38.50364], [0.075396, 3.071937, 46.669251]]}}, "run_times": ["r²SCAN relaxation of a strained layer in the DFT code, 4 runs (20 atoms): 45 to 82 s each on 16 vCPUs (Intel Xeon).", "r²SCAN bands and permittivity of a strained layer in the DFT code, 2 runs (20 atoms): 61 to 139 s each on 16 vCPUs (AMD EPYC, Intel Xeon).", "r²SCAN, HSE06, dielectric-dependent hybrid and spin–orbit levels of a strained layer in the DFT code, 2 runs (20 atoms): 133 to 187 s each on 16 vCPUs (AMD EPYC).", "r²SCAN relaxation of the superlattice (120 atoms): 275 s on 16 vCPUs (AMD EPYC)."]}